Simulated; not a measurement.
{"formula": "AgMnPdO4", "space_group": "Imma", "property": "band gap and magnetic moments under pressure", "method": {"name": "r²SCAN+U (U = 1.7 eV on Mn), from cells of slightly less and more volume with the shape and atoms relaxed, at 0 K", "program": "dft", "known_error": "In our tests of r²SCAN on nine mostly stiff crystals without moments, the gap's dE/d ln V was on average 1.0 eV from the measured one and its dE/dP 7 meV per GPa, though a soft crystal's error per GPa can be many times that, and those tests say nothing of a magnet's slopes."}, "notes": ["The remaining notes are on the crystal's structure and ground state.", "In our tests on oxides, the gap in r²SCAN with a U missed measured ones by 0.5 eV on average, and was about as often too wide as too narrow.", "r²SCAN+U can choose the wrong magnetic order, or give one to a crystal that really has none."], "caution": "Some of these results are doubtful; see the notes after them.", "values": {"gap_slope_with_pressure_meV_per_GPa": -5.5, "gap_slope_with_log_volume_eV": 0.81, "least_direct_gap_slope_with_log_volume_eV": 0.41, "log_moment_slope_with_log_volume": 0.33, "hydrostatic_bulk_modulus_GPa": 148}, "structure": {"cell": {"a": 5.892, "b": 6.247, "c": 9.224}, "sites": [["Ag", "4e", 0, 0.25, 0.6482], ["Mn", "4c", 0.25, 0.25, 0.25], ["Pd", "4a", 0, 0, 0], ["O", "8h", 0, 0.0461, 0.219], ["O", "8i", 0.2189, 0.25, 0.0096]], "relaxed_in": "r²SCAN+U (U = 1.7 eV on Mn)", "starting_structure": "a calculated one from the Alexandria database"}, "ground_state": {"method": "r²SCAN+U", "program": "dft", "energy_above_hull_meV_per_atom": 63, "band_gap_eV": 0.41, "magnetic_order": "antiferromagnetic"}, "notes_on_the_results": {"notes": ["With 2% less and more volume (steps of 0.02 in ln V), and the shape and atoms relaxed, in the same magnetic order, the pressure changes by +3.09 and −2.82 GPa, which is a bulk modulus of 148 GPa. Each 1% of volume changes a by 0.45%, b by 0.27% and c by 0.27%.", "The r²SCAN+U gap changes by −17 meV when squeezed and by +16 meV when stretched, so dE/d ln V is 0.81 eV and dE/dP is −5.5 meV per GPa.", "The least direct gap changes by −11 meV when squeezed and by +6 meV when stretched, so its dE/d ln V is 0.41 eV and its dE/dP is −2.8 meV per GPa. The two sides differ, so that slope is rough.", "The integral of the spin density's size, which is 0.62 μB per atom, changes by −0.66% when squeezed and by +0.68% when stretched, so d ln m/d ln V is 0.33.", "A slope of under 1 eV in the volume is within the method's error, so even its sign is unsure."]}, "run_times": {"this_property": ["r²SCAN+U relaxation in a fixed cell, 6 runs (14 atoms, 240 k-points, spin-polarised): from 21 s (2 steps) to 39 s (4 steps) on 16 vCPUs (AMD EPYC), summing to 2.9 min.", "r²SCAN+U single point with band energies, 3 runs (14 atoms, 240 k-points, bands at 77 k-points, spin-polarised): 18 to 20 s each on 16 vCPUs (AMD EPYC), summing to 57 s.", "Together these used 62 vCPU-minutes."]}}